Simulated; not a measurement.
{"formula": "Ba3Ru2O7", "space_group": "I4/mmm", "property": "Mössbauer parameters", "of": {"nucleus": "99Ru"}, "method": {"name": "r²SCAN", "program": "dft", "known_error": "In our tests its isomer shifts missed 11 measured ones by 0.06 mm/s on average, of a range of 1.9."}, "notes": ["The parameters are for atoms at rest. Velocities are for the γ ray of 89.4 keV. The coupling is eQVzz, for the excited level's tabulated quadrupole moment Q of +231 mb (Stone, IAEA, INDC(NDS)-0833, 2021).", "The hyperfine field rests on the calculated magnetic order, leaves out its orbital and dipolar parts, which can be as large, and isn't given as a value. In our tests on two oxides, with parallel spins, it was 0.9 and 2.9 times the measured one.", "The isomer shift is against Ru metal, from the density at the nucleus by a straight line that is fitted to the measured shifts of 11 sites. Four of those are complex ions, which we calculated in salts of our own choice. We haven't compared this nucleus's calculated couplings with measured ones.", "The gradients are those of the magnetic state, whose order, uneven filling of the orbitals or slight distortion can give a site a gradient or an asymmetry that the structure's symmetry forbids.", "The gradient at Ru depends on how its open d shell is filled, which spin–orbit coupling, left out here, can change. In our tests on four salts of Fe with nearly degenerate d orbitals, the splittings were mostly 1.6 to 3 times too large.", "The remaining notes are on the crystal's structure and ground state.", "Without a U, r²SCAN can turn an insulating oxide or halide with moments into a metal.", "r²SCAN can give a metal moments that are too large, or that the real one lacks, and can choose the wrong order."], "caution": "Some of these results are doubtful; see the notes after them.", "structure": {"cell": {"a": 4.032, "c": 21.226}, "sites": [["Ba", "2a", 0, 0, 0], ["Ba", "4e", 0, 0, 0.1833], ["Ru", "4e", 0, 0, 0.4051], ["O", "2b", 0, 0, 0.5], ["O", "4e", 0, 0, 0.3112], ["O", "8g", 0, 0.5, 0.095]], "relaxed_in": "r²SCAN", "starting_structure": "a calculated one, made by putting other elements into a structure from the Materials Project or the Crystallography Open Database and relaxing it with the learned potential PET-OMat"}, "values": {"sites": {"Ru": {"isomer_shift_mm_per_s": -0.38, "quadrupole_coupling_mm_per_s": -0.18, "Vzz_1e21_V_per_m2": -2.36, "asymmetry": 0, "Vzz_axis": "along c (towards a neighbouring O)", "contact_hyperfine_field_T": null}}}, "ground_state": {"method": "r²SCAN", "program": "dft", "energy_above_hull_meV_per_atom": 10, "magnetic_order": "ferromagnetic", "kind_of_order_is_decided_in_this_method": false}, "notes_on_the_results": {"notes": ["At Ru, a coarser mesh of k-points changes the quadrupole coupling by 0.02 mm/s.", "At Ru the calculation gives a contact hyperfine field of −37.4 T, counted as positive along the crystal's net spin moment.", "By Löwdin's projections, Ru's d orbitals hold 6.26 electrons, and dxy + dx²−y² − (dxz + dyz)/2 − dz² is +0.04, with z along the axis of Vzz. These counts move charge from anions to cations, so they compare only between sites with like neighbours, and to about 0.03 electron. A positive imbalance makes Vzz more positive, but uneven p orbitals, which aren't counted, often outweigh it.", "The remaining notes are on the crystal's structure and ground state.", "The magnetic order is undecided, since the lowest states are too close to rank with confidence.", "The ground state leaves out spin–orbit coupling, which is strong on Ru, and can change or remove the moments, and with them the order and any gap."]}, "run_times": {"this_property": ["r²SCAN single point with electric field gradients, 2 runs (12 atoms, spin-polarised): 15 s (576 k-points) and 23 s (1,024 k-points) on 16 vCPUs (AMD EPYC).", "r²SCAN single point (12 atoms, 576 k-points, spin-polarised): 22 s on 16 vCPUs (AMD EPYC).", "Together these used 16 vCPU-minutes."]}}